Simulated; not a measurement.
{"formula": "Ba2Cu2PtO6", "space_group": "Cm", "property": "magnetic ground state among collinear orders", "method": {"name": "r²SCAN+U (U = 3 eV on Cu)", "program": "dft", "known_error": "It can choose the wrong order, or give one to a crystal that really has none, and on three antiferromagnets of divalent Cu in our tests, r²SCAN with a U made the strongest coupling 1.3 to 1.9 times the measured one. Its competing phases and elements may have used any of our builds. Put on one zero, their energies agreed within 0.13 meV per atom in nine of ten, but about one magnetic run in fifty ended in another state."}, "notes": ["The moments are spins alone, and a site's is that within a sphere whose radius is about 0.4 of its atom's shortest bond.", "A label such as Cu1 counts that element's sites, in the structure's order.", "The values with spin–orbit coupling rest on a further run, with no atom moved and the spins started along c. All the others leave it out.", "The crystal's structure is within 0.1 Å of space group C2/m.", "In our tests on ten oxides and oxychlorides of divalent Cu, the gap in r²SCAN with a U missed measured ones by 0.4 eV on average, and was from 1.0 too narrow to 0.4 too wide.", "With spin–orbit coupling a gap in r²SCAN+U is usually too narrow, so it needn't be nearer the real one than the gap without.", "Where Cu is beyond divalent, the gap and the moments can be false: r²SCAN with a U gave both to LaCuO₃, whose films are paramagnetic metals (Wang et al., arXiv:2504.07369, 2025).", "With a U, an order of the d orbitals can distort a crystal far more than it really does."], "caution": "Some of these results are doubtful; see the notes after them.", "values": {"magnetic_order": "antiferromagnetic", "kind_of_order_is_decided_in_this_method": true, "net_moment_μB_per_formula_unit": 0.0, "site_moments_μB": {"Cu1": [0.48, -0.48], "Cu2": [0.49, -0.49], "Pt": [0.05, -0.05], "O4": [0.11, -0.11], "O3": [0.14, -0.14], "O1": [0.15, -0.15], "O2": [0.11, -0.11]}, "with_spin_orbit": {"sizes_of_spin_moments_μB": {"Cu": 0.49}}, "without_it_on_the_same_k_points": {"sizes_of_spin_moments_μB": {"Cu": 0.49}}, "list_of_orders": [{"order": "the ground state's order (spins opposed in all of the Cu1–Cu2 pairs at 2.89 Å, none at 4.05 Å and all at 4.25 Å)", "energy_meV_per_magnetic_atom": -2.7}, {"order": "spins opposed in none of the Cu1–Cu2 pairs at 2.89 Å, none at 4.05 Å and all at 4.25 Å", "energy_meV_per_magnetic_atom": -2.3}, {"order": "parallel spins", "energy_meV_per_magnetic_atom": 0}, {"order": "spins opposed in all of the Cu1–Cu2 pairs at 2.89 Å, none at 4.05 Å and none at 4.25 Å", "energy_meV_per_magnetic_atom": 0.4}]}, "structure": {"cell": {"a": 10.114, "b": 5.859, "c": 6.235, "beta": 120.88}, "sites": [["Ba", "2a", 0, 0, 0], ["Ba", "2a", 0.4375, 0, 0.3269], ["Cu", "2a", 0.6322, 0, 0.8928], ["Cu", "2a", 0.8057, 0, 0.4331], ["Pt", "2a", 0.2211, 0, 0.6635], ["O", "2a", 0.4498, 0, 0.8884], ["O", "2a", 0.9881, 0, 0.4278], ["O", "4b", 0.2129, 0.2255, 0.4152], ["O", "4b", 0.2338, 0.2298, 0.9159]], "relaxed_in": "r²SCAN+U (U = 3 eV on Cu)", "starting_structure": "a calculated one from the Alexandria database"}, "ground_state": {"method": "r²SCAN+U", "program": "dft", "energy_above_hull_meV_per_atom": 121}, "notes_on_the_results": {"notes": ["By their coarse meshes of k-points, the list's energies can be several meV off.", "The crystal's relaxation began in space group R-3m with 11 atoms in the primitive cell, and didn't keep that symmetry.", "Spins are opposed in all of the Cu1–Cu2 pairs at 2.89 Å and in none at 4.06 Å.", "This is the lowest state found from 14 collinear starts. The list's distances and energies, per Cu, are from rougher runs with fewer k-points, on the structure relaxed from parallel spins. With the two compared states relaxed and with the full k-points, this state lies 2.8 meV per Cu below parallel spins. The list leaves out further states, from +0.9 up.", "The electrons with a U may settle in several states, and this is the lowest that a search found in this cell. The orbitals with a U have less symmetry than the starting structure, and the atoms were free to follow. A run that starts from free atoms' orbitals, with high parallel spins, ends instead in a metal. That lies 18 meV per atom above the lowest state that a search of the orbitals finds, with both on a starting guess that a learned potential had relaxed and DFT hadn't."]}}